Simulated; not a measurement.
{"formula": "K3Cu2PdF9", "space_group": "P4/mmm", "property": "refractive index and optical absorption", "method": {"name": "r²SCAN by independent particles, moved to HSE06's gap, without excitons, local fields, phonons or spin–orbit coupling", "program": "dft", "known_error": "We have no test on magnets, and in our tests on 54 other crystals with direct gaps over 1.2 eV, it missed the refractive index measured below the gap by 3% on average."}, "notes": ["The onsets share the error of HSE06's gap. In our tests on 44 magnetic insulators of 3d metals, HSE06 missed the measured gap, mostly an edge of absorption, by 0.7 eV on average, and was usually too wide.", "The remaining notes are on the crystal's structure and ground state.", "r²SCAN can choose the wrong magnetic order, or give one to a crystal that really has none."], "caution": "Some of these results are doubtful; see the notes after them.", "values": {"refractive_index_at_long_wavelengths": 1.68, "electronic_permittivity": 2.82, "refractive_index_at_589_nm": 1.73, "refractive_index_at_589_nm_by_polarisation": {"across c": 1.72, "along c": 1.76}, "birefringence_at_long_wavelengths": 0.036, "birefringence_at_589_nm": 0.038, "abbe_number": 17, "onset_of_direct_absorption_at_1_per_μm_eV": 3.32, "onset_above_band_gap_eV": 0.11, "onset_of_direct_absorption_at_10_per_μm_eV": 4.23, "direct_absorption_at_589_nm_per_μm": 0, "efficiency_of_an_ideal_solar_cell_0.5_μm_thick_by_direct_absorption_percent": 1.8}, "structure": {"cell": {"a": 4.187, "c": 11.867}, "sites": [["K", "1a", 0, 0, 0], ["K", "2g", 0, 0, 0.3188], ["Cu", "2h", 0.5, 0.5, 0.1602], ["Pd", "1d", 0.5, 0.5, 0.5], ["F", "1c", 0.5, 0.5, 0], ["F", "2e", 0, 0.5, 0.5], ["F", "2h", 0.5, 0.5, 0.3189], ["F", "4i", 0, 0.5, 0.1614]], "relaxed_in": "r²SCAN", "starting_structure": "a calculated one, made by putting other elements into a structure from the Materials Project or the Crystallography Open Database and relaxing it with the learned potential PET-OMat"}, "ground_state": {"method": "r²SCAN", "program": "dft", "energy_above_hull_meV_per_atom": 26, "magnetic_order": "antiferromagnetic"}, "notes_on_the_results": {"notes": ["Every transition is moved up by 3.05 eV, which makes the least direct gap 3.26 eV, as in HSE06. The band gap in HSE06 is 3.21 eV, and without phonons nothing is absorbed between the two.", "The transition across r²SCAN's least direct gap is forbidden or nearly so: its Kane energy 2|p|²/m is under 0.01 eV. No transition at that point up to 3.0 eV higher has a mean Kane energy of 1 eV.", "Some polarisation reaches 1 per μm at 3.29 eV, and at 3.85 eV all of them do, a spread of 0.56 eV. By axis, it is first reached at 3.29 eV across c and 3.85 eV along c. In between, the strongest absorption falls back to 1.5 per μm, at 3.52 eV.", "Up to 10 eV, the mean ε₂, smoothed by 0.1 eV, has peaks of 1.0 at 4.3 eV, 5.3 at 5.3 eV, 0.97 at 6.6 eV and 0.48 at 8.9 eV.", "The shift exceeds the gap that it corrects, so the strength of the absorption near the edge is uncertain. Where that absorption is strong, the index is uncertain too, even at long wavelengths. In a magnet one shift for all transitions is crude, and those within an ion's own shell, which colour many such crystals, are missing.", "The remaining notes are on the crystal's structure and ground state.", "Without a U, the gap in r²SCAN of a compound with moments on an open d shell can be several times too narrow."]}, "run_times": {"this_property": ["HSE06 single point with band energies (30 atoms, 25 k-points, bands at 4 k-points, spin-polarised): 42 s on 16 vCPUs (AMD EPYC).", "r²SCAN single point with independent-particle optics (30 atoms, 100 k-points, 50-point k-mesh for the optics, 246 bands, k·p interpolation between the k-points, spin-polarised): 2.0 min on 16 vCPUs (Intel Xeon).", "r²SCAN single point with independent-particle optics (30 atoms, 100 k-points, 1 k-point for the optics, 45 empty bands, spin-polarised): 28 s on 16 vCPUs (AMD EPYC).", "Together these used 50 vCPU-minutes."]}}